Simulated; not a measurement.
{"formula": "Nb2Co2GaBi", "space_group": "I-42d", "property": "refractive index and optical absorption", "method": {"name": "r²SCAN by independent particles, moved to HSE06's gap, without excitons, local fields, phonons or spin–orbit coupling", "program": "dft", "known_error": "In our tests on 54 crystals with direct gaps over 1.2 eV, it missed the refractive index measured below the gap by 3% on average, while Abbe numbers were about a quarter too high, and absorption near the edge was often only half the measured."}, "notes": ["If p, d or f levels of Bi form a band edge, spin–orbit coupling mixes them, which can brighten a weak or forbidden transition, though not one that parity forbids.", "The onsets share the error of HSE06's gap. In our tests on eight compounds of Cr, Fe, Co or Ni without moments, HSE06's gap was always wider than the measured one, by 0.5 to 2.3 eV, about as much as it lay above plain r²SCAN's.", "The remaining notes are on the crystal's structure and ground state.", "r²SCAN puts the magnetic metals Cr, Fe and Co too low in energy beside many of their compounds, so one that has been made can seem unstable, most of all where that element is among its competing phases.", "In an intermetallic compound, boride, carbide or silicide of a transition metal, the gap in r²SCAN can be too wide as well as too narrow."], "caution": "Some of these results are doubtful; see the notes after them.", "values": {"refractive_index_at_long_wavelengths": 4.64, "electronic_permittivity": 21.6, "refractive_index_at_589_nm": 7.08, "refractive_index_at_589_nm_by_polarisation": {"across c": 7.2, "along c": 6.85}, "birefringence_at_long_wavelengths": 0.001, "birefringence_at_589_nm": 0.342, "abbe_number": null, "onset_of_direct_absorption_at_1_per_μm_eV": 1.64, "onset_above_band_gap_eV": 0.33, "onset_of_direct_absorption_at_10_per_μm_eV": 1.88, "direct_absorption_at_589_nm_per_μm": 31, "efficiency_of_an_ideal_solar_cell_0.5_μm_thick_by_direct_absorption_percent": 24.3}, "structure": {"cell": {"a": 5.888, "c": 11.726}, "sites": [["Nb", "8c", 0, 0, 0.2403], ["Co", "8d", 0.2376, 0.25, 0.125], ["Ga", "4a", 0, 0, 0], ["Bi", "4b", 0, 0, 0.5]], "relaxed_in": "r²SCAN", "starting_structure": "a calculated one from the Open Quantum Materials Database"}, "ground_state": {"method": "r²SCAN", "program": "dft", "energy_above_hull_meV_per_atom": 74, "magnetic_order": "none"}, "notes_on_the_results": {"notes": ["Every transition is moved up by 0.21 eV, which makes the least direct gap 1.31 eV, as in HSE06. That is also its band gap.", "The transition across r²SCAN's least direct gap, at Γ, is forbidden or nearly so: its Kane energy 2|p|²/m is under 0.01 eV. The first transition at that point whose mean Kane energy is 1 eV or more lies 0.60 eV higher.", "Direct absorption that is under 1 per μm, but can still matter in a thick piece, begins at the least direct gap of 1.31 eV.", "The polarisations' onsets lie close together: their spread, from where one reaches 1 per μm to where all do, is 0.02 eV.", "Up to 8 eV, the mean ε₂, smoothed by 0.1 eV, has a peak of 55 at 2.5 eV.", "Light of 589 nm lies above the direct gap, so the index there is the real part of a complex one, which we haven't tested and which can change fast with the wavelength. The mean index doesn't rise from 656 nm to 486, where it is 6.56 and 6.47, so it has no Abbe number.", "Sunlight (AM1.5G) offers 35.6 mA/cm² above the band gap of 1.31 eV, of which a film 500 nm thick on a mirror, with no reflection at its front, absorbs 26.2. With only the radiative loss of a perfect absorber with that gap, a film's efficiency would be 24.3%.", "Spin–orbit coupling, which is left out, narrows the least direct gap by 0.06 eV, and may move the onsets by as much."]}, "run_times": {"this_property": ["HSE06 single point with band energies (12 atoms, 75 k-points, bands at 6 k-points): 50 s on 16 vCPUs (AMD EPYC).", "r²SCAN single point with independent-particle optics (12 atoms, 75 k-points, 170 bands, k·p interpolation between the k-points): 83 s on 4 vCPUs (AMD EPYC).", "r²SCAN single point with independent-particle optics (12 atoms, 75 k-points, 1 k-point for the optics, 57 empty bands): 25 s on 4 vCPUs (AMD EPYC).", "Together these used 21 vCPU-minutes."]}}